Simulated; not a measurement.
{"formula": "Y2Fe17N3", "space_group": "R-3m", "property": "magnetic ground state among collinear orders", "method": {"name": "r²SCAN", "program": "dft", "known_error": "On metals of V to Ni other than oxides and halides in our tests, it told rightly whether a magnet has a net moment or is an antiferromagnet in 82 of 96, made strong magnets' net moments 14% too large on average, and gave moments to 13 of 22 that have no magnetic order. Its competing phases and elements may have used one too. Put on one zero, their energies agreed within 0.13 meV per atom in nine of ten, but about one magnetic run in fifty ended in another state."}, "notes": ["The moments are spins alone, and a site's is that within a sphere whose radius is about 0.4 of its atom's shortest bond.", "A label such as Fe1 counts that element's sites, in the structure's order.", "The polarisation is averaged over about 0.1 eV.", "Moments that are too large can reverse the polarisation's sign, as they do in iron.", "In our tests r²SCAN made most magnetic metals' net moments too large, a few by over half. A weak moment can be several times too large, and even a large one may not be real.", "r²SCAN puts the magnetic metals Cr, Fe and Co too low in energy beside many of their compounds, so this crystal's energy above the hull may be too high."], "caution": "Some of these results are doubtful; see the notes after them.", "structure": {"cell": {"a": 8.686, "c": 12.593}, "sites": [["Y", "6c", 0, 0, 0.341], ["Fe", "6c", 0, 0, 0.0959], ["Fe", "9d", 0.5, 0, 0.5], ["Fe", "18f", 0.2829, 0, 0], ["Fe", "18h", 0.1625, 0.8375, 0.18], ["N", "9e", 0.5, 0, 0]], "relaxed_in": "r²SCAN", "starting_structure": "a calculated one from the Materials Cloud three-dimensional crystals database, as copied in the data set Massive Atomic Diversity"}, "values": {"magnetic_order": "ferromagnetic", "kind_of_order_is_decided_in_this_method": true, "net_moment_μB_per_formula_unit": 44.35, "magnetisation_T": 1.88, "site_moments_μB": {"Y": -0.14, "Fe1": 3.01, "Fe2": 2.85, "Fe3": 2.53, "Fe4": 2.62, "N": 0.04}, "spin_polarisation_at_fermi_level_percent": 10, "list_of_orders": [{"order": "parallel spins", "energy_meV_per_magnetic_atom": 0}, {"order": "spins opposed in none of the Fe1–Fe1 pairs at 2.41 Å, none of the Fe2–Fe3 pairs at 2.46 Å, none of the Fe2–Fe4 pairs at 2.48 Å, all of the Fe1–Fe2 pairs at 2.66 Å, none of the Fe3–Fe3 pairs at 3.77 Å and none of the Fe4–Fe4 pairs at 3.86 Å", "energy_meV_per_magnetic_atom": 164}, {"order": "spins opposed in none of the Fe1–Fe1 pairs at 2.41 Å, none of the Fe2–Fe3 pairs at 2.46 Å, half of the Fe2–Fe4 pairs at 2.48 Å, none of the Fe1–Fe2 pairs at 2.66 Å, none of the Fe3–Fe3 pairs at 3.77 Å and all of the Fe4–Fe4 pairs at 3.86 Å", "energy_meV_per_magnetic_atom": 185}, {"order": "spins opposed in all of the Fe1–Fe1 pairs at 2.41 Å, half of the Fe2–Fe3 pairs at 2.46 Å, none of the Fe2–Fe4 pairs at 2.48 Å, none of the Fe1–Fe2 pairs at 2.66 Å, all of the Fe3–Fe3 pairs at 3.77 Å and all of the Fe4–Fe4 pairs at 3.86 Å", "energy_meV_per_magnetic_atom": 210}]}, "measured": ["Measured on Y2Fe17N3 (phase not stated): saturation magnetisation 1.47 T."], "ground_state": {"method": "r²SCAN", "program": "dft", "energy_above_hull_meV_per_atom": 116}, "notes_on_the_results": {"notes": ["By their coarse meshes of k-points, the list's energies can be several meV off.", "The pairs that N bridges at over 140° are Fe–N–Fe at 3.77 Å (180°) and 3.86 Å (180°).", "This is the lowest state found from 17 collinear starts. The list's distances and energies, per Fe, are from rougher runs with fewer k-points, on the structure relaxed from parallel spins. With the two compared states relaxed and with the full k-points, the best other state lies 158 meV per Fe higher. The list leaves out further states, from +252 up."]}}